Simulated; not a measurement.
{"formula": "Rb3Re2OBr10", "space_group": "I4/mmm", "property": "altermagnetism and spin splitting", "method": {"name": "r²SCAN+rVV10", "program": "dft", "known_error": "Its classing of a given order agreed with a second analysis for all 137 antiferromagnets in our tests, so it is as sure as the calculated order and structure."}, "notes": ["These values belong to the calculated collinear order, which may well not be the real one, and another order would have others.", "The values leave out spin–orbit coupling.", "The remaining notes are on the crystal's structure and ground state.", "Without a U, the gap in r²SCAN+rVV10 of a compound with moments on an open d shell can be several times too narrow.", "The magnetic orders were compared without spin–orbit coupling, which is strong on Re, and can change which is lowest.", "r²SCAN+rVV10 can choose the wrong magnetic order, or give one to a crystal that really has none."], "caution": "The crystal's structure or ground state is in some doubt; see the notes after the results.", "values": {"is_altermagnet": false, "largest_spin_moment_within_a_sphere_μB": 1.02}, "structure": {"cell": {"a": 7.527, "c": 17.699}, "sites": [["Rb", "2a", 0, 0, 0], ["Rb", "4d", 0, 0.5, 0.25], ["Re", "4e", 0, 0, 0.3959], ["O", "2b", 0, 0, 0.5], ["Br", "4e", 0, 0, 0.2519], ["Br", "16m", 0.2355, 0.2355, 0.3893]], "relaxed_in": "r²SCAN+rVV10", "starting_structure": "a calculated one, made by putting other elements into a structure from the Materials Project or the Crystallography Open Database and relaxing it with the learned potential PET-OMat"}, "ground_state": {"method": "r²SCAN+rVV10", "program": "dft", "energy_above_hull_meV_per_atom": 58, "magnetic_order": "antiferromagnetic", "kind_of_order_is_decided_in_this_method": false}, "notes_on_the_results": {"notes": ["In the calculated order, spins are opposed in all of the Re–Re pairs at 3.69 Å. The real crystal's pattern can be another.", "It isn't an altermagnet, since a translation takes one spin's atoms to the other's, which makes the two spins' bands the same at every k-point. None of the orders that were searched is one.", "The remaining notes are on the crystal's structure and ground state.", "The magnetic order is undecided, since the lowest states are too close to rank with confidence.", "A distortion to a lower symmetry shifts atoms by up to 0.03 Å, which is averaged out in the structure that is given.", "The ground state's band edges weren't searched for again with spin–orbit coupling, so its gap with that may be too wide."]}}